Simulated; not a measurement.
{"material": "amorphous Ge₄₀Te₆₀", "nominal_atomic_percent": {"Ge": 40.0, "Te": 60.0}, "how_its_cells_were_made": "A learned potential (a NEP) cooled 6 melts of about 100 atoms (starting temperature 1200 K) at 0.7 to 2.1 K/ps, under 0.3 GPa, and another, PET-MAD, annealed them. VASP, in r²SCAN+rVV10 without spin, then relaxed each glass's atoms and volume at 0 K. The melts were cooled under a load, which was chosen to bring six trial glasses near their measured densities. So fast a quench leaves more disorder than a real glass has, and the composition may really crystallise or unmix.", "cells": 6, "density": {"method": "The volume that VASP's r²SCAN+rVV10 gave after the learned potential's quench.", "known_error": "It was about 4% under the measured density in 32 chalcogenide glasses and films.", "g_per_cm3": 5.51}, "thermal_conductivity": {"method": "Calculated by the harmonic theory of Allen and Feldman, in r²SCAN+rVV10 without spin, by our plane-wave PAW DFT code. That relaxed each cell's atoms again at its volume, to 0.003 eV/Å, and found its force constants by perturbation theory, at 300 eV and Γ. They were interpolated to 4×4×4 wavevectors. The long-ranged forces of the Born charges are left out in every cell, where the filled and empty levels at that k-point, which may be a defect's, lie within 0.5 eV, and the levels there are smeared by 0.05 eV. A mode's diffusivity sums its couplings to the others by the heat flux, and we gave that sum's delta function a Gaussian's standard deviation of 0.3 meV, which is four spacings of the lower half of the modes. The modes have Bose–Einstein statistics, and the structure is frozen at every temperature. Anharmonicity, the long free paths of sound waves, any electrons' heat and a film's interfaces are left out.", "known_error": "It usually reads low, and it failed its check on changes. For about 35 chalcogenide glasses and films at room temperature, it gave a median of about 0.75 of the measured value, and 0.6 to 1.15 for eight in ten. Most bulk selenides read about 0.7, as did Ge₂Sb₂Te₅, the best-measured film, while one laboratory's films and two Te-rich glasses mostly read high. It followed the changes among bulk Ge–Ga–Se glasses, but among like tellurides it did worse than assuming none. Other temperatures are unchecked, and many such glasses soften or crystallise below 600 K.", "numerical_tests": "In tests on about ten chalcogenide cells, another k-point moved the value at 300 K by up to 4%, and the recommended 500 eV by about 1% at most. Leaving out the Born charges' forces lowered it by 2 to 6%. VASP's force constants, with our own sum, gave 7% more in one cell. Twice the atoms moved GeSe₂'s by −1 ± 3%.", "at_300_k_w_per_m_k": 0.156, "its_standard_error_over_the_cells": 0.007, "by_cell_at_300_k_w_per_m_k": {"1": 0.179, "2": 0.142, "3": 0.161, "4": 0.169, "5": 0.137, "6": 0.148}, "thermal_diffusivity_at_300_k_mm2_per_s": 0.124, "by_temperature_w_per_m_k": {"100 K": 0.146, "150 K": 0.152, "200 K": 0.155, "250 K": 0.156, "300 K": 0.156, "400 K": 0.157, "500 K": 0.157, "600 K": 0.157}}, "minimum_thermal_conductivity": {"method": "Cahill and Pohl's formula, for comparison, with the speeds of sound from Voigt's averages of VASP's r²SCAN+rVV10 elastic constants. For those a learned potential proposed how the ions follow a strain.", "known_error": "It reads high. For about 35 chalcogenides, the value at 300 K was a median 1.3 times the measured one, and 1.1 to 2.1 for eight in ten. Such cells' Young's moduli average about 14% under the measured ones, so the speeds are probably a little low.", "longitudinal_and_transverse_speeds_km_per_s": [2.41, 1.33], "at_300_k_w_per_m_k": 0.28, "at_high_temperature_w_per_m_k": 0.28}, "thermodynamics": {"method": "Our harmonic sums over the same r²SCAN+rVV10 modes of our DFT code, at constant volume.", "known_error": "They weren't checked against measurements. They leave out anharmonicity, expansion, the glass transition and the configurational entropy.", "heat_capacity_j_per_g_k": {"100 K": 0.188, "150 K": 0.211, "200 K": 0.221, "250 K": 0.226, "300 K": 0.229, "400 K": 0.232, "500 K": 0.234, "600 K": 0.234}, "vibrational_entropy_at_300_k_j_per_k_and_mole_of_atoms": 46.7, "zero_point_energy_mev_per_atom": 20.2}, "vibrations": {"method": "Our sums over the same harmonic r²SCAN+rVV10 modes and Allen–Feldman diffusivities of our DFT code, with the cells pooled. A participation ratio is 1 where all atoms share a mode's energy equally.", "known_error": "They weren't checked against measurements. In four cells of various glasses, VASP's wavenumbers agreed within about 5 cm⁻¹ (root mean square). So small a cell describes the lowest band poorly, and overstates a localised mode's participation ratio.", "columns": ["per cent of the modes", "their mean diffusivity in mm²/s", "per cent of the conductivity at 300 K", "their mean participation ratio at Γ"], "by_wavenumber_per_cm": {"0 to 20": [2.6, 0.535, 11.4, 0.36], "20 to 40": [10.5, 0.293, 25.7, 0.45], "40 to 60": [15.2, 0.209, 26.3, 0.47], "60 to 80": [15.4, 0.15, 19.1, 0.47], "80 to 100": [10.5, 0.087, 7.5, 0.34], "100 to 120": [5.8, 0.045, 2.2, 0.19], "120 to 140": [7.2, 0.043, 2.5, 0.2], "140 to 160": [7.6, 0.035, 2.2, 0.17], "160 to 180": [7.4, 0.025, 1.4, 0.15], "180 to 200": [5.7, 0.015, 0.7, 0.09], "200 to 220": [6.0, 0.012, 0.6, 0.08], "220 to 240": [4.8, 0.012, 0.4, 0.07], "240 to 260": [0.8, 0.003, 0.0, 0.04], "260 to 280": [0.4, 0.001, 0.0, 0.03], "280 to 300": [0.1, 0.0, 0.0, 0.03]}}, "notes_on_the_results": {"remarks": ["5 of the 6 melts showed Bragg peaks at first, and ended amorphous only when cooled again, faster."]}, "run_times": ["r²SCAN+rVV10 relaxation, perturbation theory and Allen–Feldman sums in our DFT code, 6 runs (100 atoms): 1,036 to 2,527 s each on 16 vCPUs (AMD EPYC)."]}